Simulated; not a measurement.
{"pair": "Zn–La", "atomic_numbers": [30, 57], "series": ["Short-range repulsion between Zn and another atom", "Short-range repulsion between La and another atom"], "about": "The energy of two neutral atoms as they're pushed together, over that of the separate atoms in the same method. It sets how an ion scatters and slows in plasma etching, sputtering and implantation. Each value is that of the lowest electronic state found with the nuclei at rest. A real collision can be too fast to stay in that state, and can eject electrons, and in a solid the neighbours change the last few eV.", "method": "All-electron calculations in PySCF, spin-unrestricted, with scalar relativity (spin-free X2C), Gaussian nuclei, density fitting and no spin–orbit coupling. The basis is Dyall's uncontracted all-electron triple-zeta one, to which we added even-tempered diffuse functions, and d and f functions in its gaps. It has no counterpoise correction. Of the functionals, r²SCAN is the main one, and only ωB97M-V has a term for dispersion.", "search": "At each distance r²SCAN searched the spins and the numbers of filled σ, π, δ and φ orbitals, in the like double-zeta basis, with real orbitals and the symmetry C2v. It moved one electron at a time, tried the neighbouring distances' configurations and orbitals, and tried opposite spins on the two atoms. The other methods ranked up to twelve of its configurations within 2 eV of its lowest, in that basis. Its own lowest few and each of theirs were then run in the triple-zeta basis, where each method gives its lowest. They all start from r²SCAN's orbitals, so they can miss a state that it puts higher or lacks, as where Hartree–Fock would part the two spins further, or slide into another of the same symmetry. No solution's stability was tested, so one may be a saddle point, and too high. For each free atom, up to eight within 2 eV were run in every method. A d-block atom was also run from every high-spin filling of its s and d orbitals, and of their hybrids. Under about 100 eV, Hartree–Fock then made a like search of its own for the pair, and gives the lower of its two results. MP2 and CCSD(T) weren't run on that search's states.", "correlated_methods": "CCSD(T) is unrestricted MP2 in the triple-zeta basis, plus the difference between CCSD(T) and MP2 in the double-zeta one, without its highest empty orbitals. For the pair it's the lowest over the configurations that are lowest in r²SCAN, ωB97M-V or MP2. A run with an amplitude over 0.6 has broken down, and isn't counted, for the pair or for an atom. CCSD(T) also needs the same Hartree–Fock determinant in both bases. So under 100 eV it isn't given where a jump in the difference between their MP2 correlation energies suggests otherwise, as at about 0.2% of points. MP2 and CCSD(T) correlate the outer 23 of the 87 electrons, and are given only at distances where a gap still lies between those and the rest. In MP2 tests of four heavy pairs that freeze shallow shells, that raised the repulsion by up to 4% at 20 to 110 eV, and by up to 16% at a few eV.", "formulas": "ZBL, Kr–C and Molière aren't calculations of this pair. They're the general screened Coulomb formulas that simulators of sputtering and implantation use, with the last two on Firsov's screening length, as in SDTrimSP's manual (Mutzke et al., report IPP 2019-02).", "numerical_checks": "A sample of 89 pairs was searched again, about twice as widely. Atoms with open d shells are the hardest to search, and there is one such atom in 39 of those pairs, and two in 14. Of the sample's 1845 distances, the second search was over 0.05 eV lower at 5 (at worst by 0.08 eV, for Mg–La at 2.2 Å, or 4% of its energy of 2.11 eV), and the first at 4 (at worst by 0.12 eV, for Br–Zr at 2 Å, or 7.1% of its energy of -1.67 eV). At 24 test geometries of 12 pairs, a much finer grid, exact integrals on the same density, and dropping fewer nearly dependent functions each moved r²SCAN's repulsion by at most 0.004 eV, and at most 0.7%.", "lab_check": "This sort of pair hasn't been checked against measurements, which we have only for pairs of noble gases. Pairs of noble gases missed our check against 26 curves of 14 pairs, which were fitted to the scattering of fast beams between 1954 and 1974, and mostly come from one review (Leonas, Sov. Phys. Usp. 15, 266 (1973)). At the middles of those curves, from 0.4 to 78 eV, r²SCAN's closest approach is off by a mean 5.4% (the mark was 5%, the signed mean is +3.7% and the worst 13%), CCSD(T)'s by 5.4% and the ZBL formula's by 9.7%. In its changes between pairs, of a mean 0.61 Å, r²SCAN is off by 21% (the mark was a third), with the right sign in 219 of the 222 over 0.1 Å.", "doubts": ["CCSD(T) puts the free La atom's configuration that is lowest in r²SCAN 0.4 eV over another. So the two methods' curves end in unlike atoms, and r²SCAN's last few eV are less sure, as are the formulas' errors against them.", "Some of these results are doubtful; see the notes after them."], "free_atoms_in_r²SCAN": {"Zn": {"spin": 0, "highest_filled_level_eV": -6.22}, "La": {"spin": 3, "highest_filled_level_eV": -2.94, "spin_in_other_methods": {"LDA": 1, "PBE0": 1, "ωB97M-V": 1, "MP2": 1, "CCSD(T)": 1}}}, "energies_eV": [{"distance_Å": 0.3, "r²SCAN": 9987.4, "LDA": 9963.0, "PBE0": 9982.1, "ωB97M-V": 9987.5, "Hartree–Fock": 9999.5, "ZBL": 10487.0, "Kr–C": 9948.3, "Molière": 10558.6}, {"distance_Å": 0.35, "r²SCAN": 6735.9, "LDA": 6715.9, "PBE0": 6732.7, "ωB97M-V": 6737.4, "Hartree–Fock": 6750.2, "ZBL": 7027.2, "Kr–C": 6656.3, "Molière": 7390.3}, {"distance_Å": 0.4, "r²SCAN": 4687.2, "LDA": 4670.9, "PBE0": 4684.9, "ωB97M-V": 4689.0, "Hartree–Fock": 4700.9, "MP2": 4697.3, "CCSD(T)": 4697.9, "ZBL": 4873.6, "Kr–C": 4598.6, "Molière": 5334.3}, {"distance_Å": 0.45, "r²SCAN": 3279.0, "LDA": 3266.2, "PBE0": 3277.7, "ωB97M-V": 3281.2, "Hartree–Fock": 3290.8, "MP2": 3287.1, "CCSD(T)": 3287.7, "ZBL": 3474.3, "Kr–C": 3260.3, "Molière": 3935.6}, {"distance_Å": 0.5, "r²SCAN": 2355.1, "LDA": 2345.0, "PBE0": 2354.9, "ωB97M-V": 2357.7, "Hartree–Fock": 2366.9, "MP2": 2363.3, "CCSD(T)": 2364.0, "ZBL": 2532.9, "Kr–C": 2361.5, "Molière": 2950.9}, {"distance_Å": 0.6, "r²SCAN": 1309.5, "LDA": 1302.2, "PBE0": 1309.8, "ωB97M-V": 1312.4, "Hartree–Fock": 1320.4, "MP2": 1317.2, "CCSD(T)": 1318.1, "ZBL": 1418.5, "Kr–C": 1304.5, "Molière": 1716.4}, {"distance_Å": 0.7, "r²SCAN": 768.8, "LDA": 763.0, "PBE0": 769.2, "ωB97M-V": 771.3, "Hartree–Fock": 778.6, "MP2": 775.3, "CCSD(T)": 776.1, "ZBL": 837.2, "Kr–C": 759.7, "Molière": 1030.3}, {"distance_Å": 0.8, "r²SCAN": 456.3, "LDA": 452.0, "PBE0": 457.2, "ωB97M-V": 458.9, "Hartree–Fock": 465.5, "MP2": 461.0, "CCSD(T)": 462.3, "ZBL": 513.8, "Kr–C": 459.9, "Molière": 632.0}, {"distance_Å": 0.9, "r²SCAN": 274.3, "LDA": 270.7, "PBE0": 275.1, "ωB97M-V": 276.2, "Hartree–Fock": 281.9, "MP2": 277.3, "CCSD(T)": 278.3, "ZBL": 325.1, "Kr–C": 286.5, "Molière": 394.0}, {"distance_Å": 1.0, "r²SCAN": 170.1, "LDA": 167.4, "PBE0": 171.0, "ωB97M-V": 171.8, "Hartree–Fock": 176.8, "MP2": 172.2, "CCSD(T)": 173.2, "ZBL": 211.0, "Kr–C": 182.3, "Molière": 248.8}, {"distance_Å": 1.1, "r²SCAN": 109.5, "LDA": 107.3, "PBE0": 110.4, "ωB97M-V": 111.0, "Hartree–Fock": 115.4, "MP2": 111.0, "CCSD(T)": 111.9, "ZBL": 139.9, "Kr–C": 117.9, "Molière": 158.6}, {"distance_Å": 1.2, "r²SCAN": 72.44, "LDA": 70.6, "PBE0": 73.33, "ωB97M-V": 73.76, "Hartree–Fock": 77.75, "MP2": 73.45, "CCSD(T)": 74.46, "ZBL": 94.66, "Kr–C": 77.21, "Molière": 102.0}, {"distance_Å": 1.3, "r²SCAN": 48.68, "LDA": 47.08, "PBE0": 49.5, "ωB97M-V": 49.84, "Hartree–Fock": 53.5, "MP2": 49.35, "CCSD(T)": 50.38, "ZBL": 65.17, "Kr–C": 51.05, "Molière": 66.06}, {"distance_Å": 1.4, "r²SCAN": 32.92, "LDA": 31.51, "PBE0": 33.68, "ωB97M-V": 33.96, "Hartree–Fock": 37.37, "MP2": 33.41, "CCSD(T)": 34.42, "ZBL": 45.61, "Kr–C": 34.01, "Molière": 43.03}, {"distance_Å": 1.5, "r²SCAN": 22.34, "LDA": 21.1, "PBE0": 23.04, "ωB97M-V": 23.28, "Hartree–Fock": 26.46, "MP2": 22.79, "CCSD(T)": 23.71, "ZBL": 32.39, "Kr–C": 22.8, "Molière": 28.17}, {"distance_Å": 1.6, "r²SCAN": 15.22, "LDA": 14.13, "PBE0": 15.87, "ωB97M-V": 16.08, "Hartree–Fock": 19.0, "MP2": 15.69, "CCSD(T)": 16.49, "ZBL": 23.32, "Kr–C": 15.37, "Molière": 18.53}, {"distance_Å": 1.8, "r²SCAN": 7.145, "LDA": 6.294, "PBE0": 7.668, "ωB97M-V": 7.873, "Hartree–Fock": 10.16, "MP2": 7.689, "CCSD(T)": 8.238, "ZBL": 12.52, "Kr–C": 7.071, "Molière": 8.105}, {"distance_Å": 2.0, "r²SCAN": 3.179, "LDA": 2.4, "PBE0": 3.517, "ωB97M-V": 3.84, "Hartree–Fock": 5.478, "MP2": 3.717, "CCSD(T)": 4.074, "ZBL": 6.991, "Kr–C": 3.297, "Molière": 3.59}, {"distance_Å": 2.2, "r²SCAN": 1.133, "LDA": 0.51, "PBE0": 1.358, "ωB97M-V": 1.676, "Hartree–Fock": 2.891, "MP2": 1.598, "CCSD(T)": 1.856, "ZBL": 4.026, "Kr–C": 1.553, "Molière": 1.606}, {"distance_Å": 2.4, "r²SCAN": 0.115, "LDA": -0.368, "PBE0": 0.269, "ωB97M-V": 0.578, "Hartree–Fock": 1.452, "MP2": 0.537, "CCSD(T)": 0.718, "ZBL": 2.374, "Kr–C": 0.738, "Molière": 0.724}, {"distance_Å": 2.6, "r²SCAN": -0.355, "LDA": -0.712, "PBE0": -0.238, "ωB97M-V": 0.065, "Hartree–Fock": 0.681, "MP2": 0.058, "CCSD(T)": 0.178, "ZBL": 1.425, "Kr–C": 0.353, "Molière": 0.329}], "closest_approach": {"about": "The turning point of a head-on collision with that energy in the centre-of-mass frame, by interpolating each method's energies.", "values": [{"energy_eV": 1, "distance_Å": {"r²SCAN": 2.219, "LDA": 2.132, "PBE0": 2.251, "ωB97M-V": 2.308, "Hartree–Fock": 2.501, "MP2": 2.296, "CCSD(T)": 2.336, "ZBL": 2.742, "Kr–C": 2.318, "Molière": 2.319}, "formulas'_errors_in_%_of_r²SCAN's_distance": {"ZBL": 23.6, "Kr–C": 4.5, "Molière": 4.5}, "of_the_methods_but_Hartree–Fock": {"spread_in_%_of_r²SCAN's_distance": 9.2, "against_ZBL": "all stop the atoms closer together"}}, {"energy_eV": 3, "distance_Å": {"r²SCAN": 2.013, "LDA": 1.958, "PBE0": 2.037, "ωB97M-V": 2.063, "Hartree–Fock": 2.189, "MP2": 2.054, "CCSD(T)": 2.081, "ZBL": 2.31, "Kr–C": 2.025, "Molière": 2.044}, "formulas'_errors_in_%_of_r²SCAN's_distance": {"ZBL": 14.8, "Kr–C": 0.6, "Molière": 1.6}, "of_the_methods_but_Hartree–Fock": {"spread_in_%_of_r²SCAN's_distance": 6.1, "against_ZBL": "all stop the atoms closer together"}}, {"energy_eV": 10, "distance_Å": {"r²SCAN": 1.711, "LDA": 1.687, "PBE0": 1.727, "ωB97M-V": 1.733, "Hartree–Fock": 1.805, "MP2": 1.726, "CCSD(T)": 1.744, "ZBL": 1.876, "Kr–C": 1.71, "Molière": 1.749}, "formulas'_errors_in_%_of_r²SCAN's_distance": {"ZBL": 9.6, "Kr–C": -0.1, "Molière": 2.2}, "of_the_methods_but_Hartree–Fock": {"spread_in_%_of_r²SCAN's_distance": 3.3, "against_ZBL": "all stop the atoms closer together"}}, {"energy_eV": 30, "distance_Å": {"r²SCAN": 1.424, "LDA": 1.412, "PBE0": 1.43, "ωB97M-V": 1.433, "Hartree–Fock": 1.463, "MP2": 1.428, "CCSD(T)": 1.437, "ZBL": 1.523, "Kr–C": 1.431, "Molière": 1.485}, "formulas'_errors_in_%_of_r²SCAN's_distance": {"ZBL": 7.0, "Kr–C": 0.5, "Molière": 4.3}, "of_the_methods_but_Hartree–Fock": {"spread_in_%_of_r²SCAN's_distance": 1.7, "against_ZBL": "all stop the atoms closer together"}}, {"energy_eV": 100, "distance_Å": {"r²SCAN": 1.121, "LDA": 1.116, "PBE0": 1.124, "ωB97M-V": 1.125, "Hartree–Fock": 1.135, "MP2": 1.125, "CCSD(T)": 1.127, "ZBL": 1.186, "Kr–C": 1.139, "Molière": 1.205}, "formulas'_errors_in_%_of_r²SCAN's_distance": {"ZBL": 5.7, "Kr–C": 1.5, "Molière": 7.4}, "of_the_methods_but_Hartree–Fock": {"spread_in_%_of_r²SCAN's_distance": 1.0, "against_ZBL": "all stop the atoms closer together"}}, {"energy_eV": 300, "distance_Å": {"r²SCAN": 0.882, "LDA": 0.879, "PBE0": 0.883, "ωB97M-V": 0.883, "Hartree–Fock": 0.887, "MP2": 0.884, "CCSD(T)": 0.885, "ZBL": 0.918, "Kr–C": 0.89, "Molière": 0.959}, "formulas'_errors_in_%_of_r²SCAN's_distance": {"ZBL": 4.1, "Kr–C": 0.9, "Molière": 8.7}, "of_the_methods_but_Hartree–Fock": {"spread_in_%_of_r²SCAN's_distance": 0.6, "against_ZBL": "all stop the atoms closer together"}}, {"energy_eV": 1000, "distance_Å": {"r²SCAN": 0.65, "LDA": 0.649, "PBE0": 0.65, "ωB97M-V": 0.65, "Hartree–Fock": 0.652, "MP2": 0.651, "CCSD(T)": 0.651, "ZBL": 0.665, "Kr–C": 0.648, "Molière": 0.706}, "formulas'_errors_in_%_of_r²SCAN's_distance": {"ZBL": 2.4, "Kr–C": -0.3, "Molière": 8.6}, "of_the_methods_but_Hartree–Fock": {"spread_in_%_of_r²SCAN's_distance": 0.4, "against_ZBL": "all stop the atoms closer together"}}, {"energy_eV": 3000, "distance_Å": {"r²SCAN": 0.4631, "LDA": 0.4625, "PBE0": 0.463, "ωB97M-V": 0.4632, "Hartree–Fock": 0.4637, "MP2": 0.4635, "CCSD(T)": 0.4635, "ZBL": 0.4728, "Kr–C": 0.4626, "Molière": 0.4971}, "formulas'_errors_in_%_of_r²SCAN's_distance": {"ZBL": 2.1, "Kr–C": -0.1, "Molière": 7.3}, "of_the_methods_but_Hartree–Fock": {"spread_in_%_of_r²SCAN's_distance": 0.2, "against_ZBL": "all stop the atoms closer together"}}]}, "momentum_transfer_cross_section": {"about": "The classical scattering integral of 1 − cos θ over the impact area, at that energy in the centre-of-mass frame, by our own quadrature. A calculated curve counts only where it's positive, so the pair's attraction is left out. The nuclear stopping is the energy that the moving atom loses to one at rest, integrated over the impact area, and so is that area times half its loss in a head-on collision. It's for the elements' mean masses, and leaves out electronic stopping.", "values": [{"energy_eV": 100, "area_Å²": {"r²SCAN": 4.59, "LDA": 4.55, "PBE0": 4.61, "ωB97M-V": 4.62, "MP2": 4.61, "CCSD(T)": 4.64, "ZBL": 5.13, "Kr–C": 4.69, "Molière": 5.17}, "formulas'_errors_in_%_of_r²SCAN's_area": {"ZBL": 11.7, "Kr–C": 2.1, "Molière": 12.6}, "nuclear_stopping": {"Zn on La": {"energy_in_the_laboratory_eV": 147, "eV_Å²": {"r²SCAN": 294.0, "ZBL": 328.0}}, "La on Zn": {"energy_in_the_laboratory_eV": 312, "eV_Å²": {"r²SCAN": 624.0, "ZBL": 698.0}}}}, {"energy_eV": 300, "area_Å²": {"r²SCAN": 2.87, "LDA": 2.85, "PBE0": 2.87, "ωB97M-V": 2.88, "MP2": 2.88, "CCSD(T)": 2.88, "ZBL": 3.15, "Kr–C": 2.95, "Molière": 3.38}, "formulas'_errors_in_%_of_r²SCAN's_area": {"ZBL": 9.8, "Kr–C": 2.9, "Molière": 17.8}, "nuclear_stopping": {"Zn on La": {"energy_in_the_laboratory_eV": 441, "eV_Å²": {"r²SCAN": 550.0, "ZBL": 604.0}}, "La on Zn": {"energy_in_the_laboratory_eV": 937, "eV_Å²": {"r²SCAN": 1170.0, "ZBL": 1280.0}}}}, {"energy_eV": 1000, "area_Å²": {"r²SCAN": 1.62, "LDA": 1.62, "PBE0": 1.62, "ωB97M-V": 1.63, "MP2": 1.63, "CCSD(T)": 1.63, "ZBL": 1.71, "Kr–C": 1.62, "Molière": 1.92}, "formulas'_errors_in_%_of_r²SCAN's_area": {"ZBL": 5.5, "Kr–C": 0.0, "Molière": 18.2}, "nuclear_stopping": {"Zn on La": {"energy_in_the_laboratory_eV": 1471, "eV_Å²": {"r²SCAN": 1040.0, "ZBL": 1100.0}}, "La on Zn": {"energy_in_the_laboratory_eV": 3125, "eV_Å²": {"r²SCAN": 2210.0, "ZBL": 2330.0}}}}, {"energy_eV": 3000, "area_Å²": {"r²SCAN": 0.862, "LDA": 0.86, "PBE0": 0.862, "ωB97M-V": 0.863, "MP2": 0.864, "CCSD(T)": 0.864, "ZBL": 0.902, "Kr–C": 0.861, "Molière": 1.01}, "formulas'_errors_in_%_of_r²SCAN's_area": {"ZBL": 4.6, "Kr–C": -0.1, "Molière": 17.6}, "nuclear_stopping": {"Zn on La": {"energy_in_the_laboratory_eV": 4412, "eV_Å²": {"r²SCAN": 1660.0, "ZBL": 1730.0}}, "La on Zn": {"energy_in_the_laboratory_eV": 9374, "eV_Å²": {"r²SCAN": 3520.0, "ZBL": 3680.0}}}}]}, "electronic_states": {"about": "In r²SCAN. The screening is the energy as a share of the bare nuclei's repulsion. The spin is the excess of electrons with one spin over those with the other, or 2S. Where S² is well over S(S + 1), the determinant mixes several spin states, and its spin needn't be the true ground state's. Other methods' spins are given where their lowest configuration's differs. A dipole is positive if the second atom's end is. The next configuration's energy is over the lowest's, and is given only where one that was run lies within 1 eV. It has to differ in its numbers of σ, π, δ or φ electrons, or of doubly filled orbitals.", "values": [{"distance_Å": 0.3, "screening": 0.122, "electrons": "32 σ, 36 π, 15 δ, 4 φ", "spin": 1, "S²": 0.75, "highest_filled_level_eV": -2.75, "dipole_D": 1.54, "starts_tried": 15}, {"distance_Å": 0.35, "screening": 0.0957, "electrons": "32 σ, 36 π, 15 δ, 4 φ", "spin": 1, "S²": 0.75, "highest_filled_level_eV": -2.88, "dipole_D": 1.19, "starts_tried": 14}, {"distance_Å": 0.4, "screening": 0.0761, "electrons": "32 σ, 36 π, 15 δ, 4 φ", "spin": 1, "S²": 0.75, "highest_filled_level_eV": -2.2, "dipole_D": 0.7, "spin_in_other_methods": {"Hartree–Fock": 3}, "next_configuration_eV": 0.53, "starts_tried": 19}, {"distance_Å": 0.45, "screening": 0.0599, "electrons": "33 σ, 36 π, 14 δ, 4 φ", "spin": 3, "S²": 3.76, "highest_filled_level_eV": -3.19, "dipole_D": -0.04, "next_configuration_eV": 0.16, "starts_tried": 24}, {"distance_Å": 0.5, "screening": 0.0478, "electrons": "34 σ, 36 π, 14 δ, 3 φ", "spin": 3, "S²": 3.75, "highest_filled_level_eV": -3.77, "dipole_D": -1.17, "next_configuration_eV": 0.88, "starts_tried": 24}, {"distance_Å": 0.6, "screening": 0.0319, "electrons": "35 σ, 37 π, 14 δ, 1 φ", "spin": 5, "S²": 8.75, "highest_filled_level_eV": -3.08, "dipole_D": 2.91, "next_configuration_eV": 0.25, "starts_tried": 32}, {"distance_Å": 0.7, "screening": 0.0219, "electrons": "36 σ, 37 π, 14 δ", "spin": 3, "S²": 3.76, "highest_filled_level_eV": -3.4, "dipole_D": 2.19, "spin_in_other_methods": {"Hartree–Fock": 5}, "next_configuration_eV": 0.07, "starts_tried": 26}, {"distance_Å": 0.8, "screening": 0.0148, "electrons": "36 σ, 38 π, 13 δ", "spin": 3, "S²": 3.79, "highest_filled_level_eV": -3.37, "dipole_D": 1.96, "next_configuration_eV": 0.82, "starts_tried": 19}, {"distance_Å": 0.9, "screening": 0.01, "electrons": "36 σ, 39 π, 12 δ", "spin": 1, "S²": 0.77, "highest_filled_level_eV": -2.87, "dipole_D": 2.85, "spin_in_other_methods": {"Hartree–Fock": 3}, "next_configuration_eV": 0.12, "starts_tried": 19}, {"distance_Å": 1.0, "screening": 0.00691, "electrons": "36 σ, 39 π, 12 δ", "spin": 1, "S²": 0.77, "highest_filled_level_eV": -3.01, "dipole_D": 3.95, "next_configuration_eV": 0.52, "starts_tried": 14}, {"distance_Å": 1.1, "screening": 0.00489, "electrons": "36 σ, 39 π, 12 δ", "spin": 1, "S²": 0.77, "highest_filled_level_eV": -3.13, "dipole_D": 4.93, "next_configuration_eV": 0.55, "starts_tried": 14}, {"distance_Å": 1.2, "screening": 0.00353, "electrons": "36 σ, 39 π, 12 δ", "spin": 1, "S²": 0.77, "highest_filled_level_eV": -3.2, "dipole_D": 5.68, "spin_in_other_methods": {"Hartree–Fock": 3}, "next_configuration_eV": 0.42, "starts_tried": 15}, {"distance_Å": 1.3, "screening": 0.00257, "electrons": "36 σ, 39 π, 12 δ", "spin": 1, "S²": 0.77, "highest_filled_level_eV": -3.21, "dipole_D": 6.15, "spin_in_other_methods": {"Hartree–Fock": 3}, "next_configuration_eV": 0.33, "starts_tried": 18}, {"distance_Å": 1.4, "screening": 0.00187, "electrons": "36 σ, 39 π, 12 δ", "spin": 1, "S²": 0.77, "highest_filled_level_eV": -3.18, "dipole_D": 6.39, "spin_in_other_methods": {"Hartree–Fock": 3}, "next_configuration_eV": 0.3, "starts_tried": 18}, {"distance_Å": 1.5, "screening": 0.00136, "electrons": "36 σ, 39 π, 12 δ", "spin": 1, "S²": 0.77, "highest_filled_level_eV": -3.1, "dipole_D": 6.48, "spin_in_other_methods": {"Hartree–Fock": 3}, "next_configuration_eV": 0.28, "starts_tried": 18}, {"distance_Å": 1.6, "screening": 0.000989, "electrons": "36 σ, 39 π, 12 δ", "spin": 1, "S²": 0.77, "highest_filled_level_eV": -2.99, "dipole_D": 6.47, "spin_in_other_methods": {"Hartree–Fock": 3}, "next_configuration_eV": 0.24, "starts_tried": 18}, {"distance_Å": 1.8, "screening": 0.000522, "electrons": "36 σ, 39 π, 12 δ", "spin": 1, "S²": 0.77, "highest_filled_level_eV": -2.75, "dipole_D": 6.32, "spin_in_other_methods": {"LDA": 3, "Hartree–Fock": 3}, "next_configuration_eV": 0.04, "starts_tried": 19}, {"distance_Å": 2.0, "screening": 0.000258, "electrons": "37 σ, 38 π, 12 δ", "spin": 3, "S²": 3.76, "highest_filled_level_eV": -3.21, "dipole_D": 2.7, "next_configuration_eV": 0.19, "starts_tried": 19}, {"distance_Å": 2.2, "screening": 0.000101, "electrons": "37 σ, 38 π, 12 δ", "spin": 3, "S²": 3.76, "highest_filled_level_eV": -3.22, "dipole_D": 2.07, "next_configuration_eV": 0.3, "starts_tried": 21}, {"distance_Å": 2.4, "screening": 1.13e-05, "electrons": "37 σ, 38 π, 12 δ", "spin": 3, "S²": 3.76, "highest_filled_level_eV": -3.24, "dipole_D": 1.5, "next_configuration_eV": 0.36, "starts_tried": 21}, {"distance_Å": 2.6, "screening": -3.74e-05, "electrons": "37 σ, 38 π, 12 δ", "spin": 3, "S²": 3.76, "highest_filled_level_eV": -3.28, "dipole_D": 1.21, "next_configuration_eV": 0.39, "starts_tried": 16}]}, "convergence_with_the_basis": [{"distance_Å": 0.45, "r²SCAN_eV": {"double_zeta": 3347.0, "triple_zeta": 3279.0, "quadruple_zeta": 3261.2}, "triple_over_quadruple_in_%": 0.5}, {"distance_Å": 0.9, "r²SCAN_eV": {"double_zeta": 279.9, "triple_zeta": 274.3, "quadruple_zeta": 273.6}, "triple_over_quadruple_in_%": 0.2}, {"distance_Å": 1.4, "r²SCAN_eV": {"double_zeta": 33.52, "triple_zeta": 32.92, "quadruple_zeta": 32.72}, "triple_over_quadruple_in_%": 0.6}, {"distance_Å": 2.0, "r²SCAN_eV": {"double_zeta": 3.243, "triple_zeta": 3.179, "quadruple_zeta": 3.142}, "triple_over_quadruple_in_%": 1.1}], "against_VASP": {"about": "How close VASP's PAW files can come. These are other runs than those above: r²SCAN without spin and with Fermi smearing of 0.3 eV, for the pair and its atoms, so that both codes treat spin and occupations alike. The values are free energies. VASP had its PBE-made files, a cubic box of 11 Å and the stated cutoff. Its error is against PySCF with all electrons, and includes those of its frozen cores, its overlapping spheres, its cutoff and its box, and that of PySCF's basis. The box's reached 3.5% in tests with Cs, at 3 eV. VASP's error is given as a percentage only where the all-electron repulsion is over 3 eV. A null is a run that didn't converge or finish, as VASP's may not where its spheres overlap far.", "values": [{"distance_Å": 1.0, "all_electrons_eV": 170.0, "VASP_eV": {"Zn and La_s at 400 eV": 254.8, "Zn and La at 400 eV": 163.3, "Zn_sv_GW and La_GW at 900 eV": 171.0}, "error_in_%": {"Zn and La_s at 400 eV": 49.9, "Zn and La at 400 eV": -4.0, "Zn_sv_GW and La_GW at 900 eV": 0.6}}, {"distance_Å": 1.1, "all_electrons_eV": 109.4, "VASP_eV": {"Zn and La_s at 400 eV": 178.8, "Zn and La at 400 eV": 113.1, "Zn_sv_GW and La_GW at 900 eV": 111.9}, "error_in_%": {"Zn and La_s at 400 eV": 63.5, "Zn and La at 400 eV": 3.4, "Zn_sv_GW and La_GW at 900 eV": 2.3}}, {"distance_Å": 1.2, "all_electrons_eV": 72.34, "VASP_eV": {"Zn and La_s at 400 eV": 125.0, "Zn and La at 400 eV": 79.23, "Zn_sv_GW and La_GW at 900 eV": 73.92}, "error_in_%": {"Zn and La_s at 400 eV": 72.8, "Zn and La at 400 eV": 9.5, "Zn_sv_GW and La_GW at 900 eV": 2.2}}, {"distance_Å": 1.3, "all_electrons_eV": 48.55, "VASP_eV": {"Zn and La_s at 400 eV": 86.32, "Zn and La at 400 eV": 54.94, "Zn_sv_GW and La_GW at 900 eV": 49.19}, "error_in_%": {"Zn and La_s at 400 eV": 77.8, "Zn and La at 400 eV": 13.2, "Zn_sv_GW and La_GW at 900 eV": 1.3}}, {"distance_Å": 1.4, "all_electrons_eV": 32.77, "VASP_eV": {"Zn and La_s at 400 eV": 58.61, "Zn and La at 400 eV": 37.37, "Zn_sv_GW and La_GW at 900 eV": 32.99}, "error_in_%": {"Zn and La_s at 400 eV": 78.8, "Zn and La at 400 eV": 14.0, "Zn_sv_GW and La_GW at 900 eV": 0.7}}, {"distance_Å": 1.5, "all_electrons_eV": 22.18, "VASP_eV": {"Zn and La_s at 400 eV": 38.98, "Zn and La at 400 eV": 25.05, "Zn_sv_GW and La_GW at 900 eV": 22.23}, "error_in_%": {"Zn and La_s at 400 eV": 75.7, "Zn and La at 400 eV": 13.0, "Zn_sv_GW and La_GW at 900 eV": 0.2}}, {"distance_Å": 1.6, "all_electrons_eV": 15.04, "VASP_eV": {"Zn and La_s at 400 eV": 25.29, "Zn and La at 400 eV": 16.66, "Zn_sv_GW and La_GW at 900 eV": 15.03}, "error_in_%": {"Zn and La_s at 400 eV": 68.1, "Zn and La at 400 eV": 10.8, "Zn_sv_GW and La_GW at 900 eV": -0.1}}, {"distance_Å": 1.8, "all_electrons_eV": 6.927, "VASP_eV": {"Zn and La_s at 400 eV": 9.871, "Zn and La at 400 eV": 7.369, "Zn_sv_GW and La_GW at 900 eV": 6.912}, "error_in_%": {"Zn and La_s at 400 eV": 42.5, "Zn and La at 400 eV": 6.4, "Zn_sv_GW and La_GW at 900 eV": -0.2}}, {"distance_Å": 2.0, "all_electrons_eV": 3.069, "VASP_eV": {"Zn and La_s at 400 eV": 3.596, "Zn and La at 400 eV": 3.202, "Zn_sv_GW and La_GW at 900 eV": 3.081}, "error_in_%": {"Zn and La_s at 400 eV": 17.2, "Zn and La at 400 eV": 4.3, "Zn_sv_GW and La_GW at 900 eV": 0.4}}, {"distance_Å": 2.2, "all_electrons_eV": 1.155, "VASP_eV": {"Zn and La_s at 400 eV": 1.228, "Zn and La at 400 eV": 1.211, "Zn_sv_GW and La_GW at 900 eV": 1.181}}]}, "notes_on_the_results": {"doubts": ["At 2, 2.2 Å a coupled-cluster amplitude is over 0.25, so one determinant describes the pair poorly, and MP2 and CCSD(T) are less sure there."]}, "run_times": ["a free atom's levels in PySCF, in r²SCAN and then Hartree–Fock, to choose its frozen core, 2 runs (1 atoms): 3 to 38 s each on 16 vCPUs (AMD EPYC).", "all-electron runs of a free atom in PySCF: a search of its configurations in r²SCAN, and then LDA, PBE0, ωB97M-V, Hartree–Fock, MP2 and CCSD(T), 2 runs (1 atoms): 11 to 1,109 s each on 16 vCPUs (AMD EPYC, Intel Xeon).", "all-electron runs of the pair at each distance in PySCF: a search of its configurations in r²SCAN, and then LDA, PBE0, ωB97M-V, Hartree–Fock, MP2 and CCSD(T) (2 atoms): 7,359 s on 32 vCPUs (AMD EPYC).", "a search of the pair's configurations, in all-electron Hartree–Fock in PySCF (2 atoms): 10,434 s on 16 vCPUs (AMD EPYC).", "all-electron runs of a free atom in PySCF, from each high-spin filling of its s and d orbitals: r²SCAN, LDA, PBE0, ωB97M-V, Hartree–Fock, MP2 and CCSD(T) (1 atoms): 570 s on 16 vCPUs (AMD EPYC).", "all-electron r²SCAN single points without spin in PySCF, of the pair and its atoms (2 atoms): 188 s on 16 vCPUs (Intel Xeon)."]}